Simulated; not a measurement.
{"material": "amorphous B₁O₀.₃₃N₀.₇₈ on GaN", "family": "amorphous insulators on GaN and silicon carbide", "design": {"channel": "GaN", "host": "B", "guest": null, "share": 0.1, "nitrogen": 0.7}, "what": "one periodic stack of amorphous B₁O₀.₃₃N₀.₇₈ and GaN(0001), with two interfaces", "formula": "Ga120B75H18N183O27", "method": "Quenched from the melt with the learned potential PET-MAD, and partly relaxed in r²SCAN with the channel's inner planes held. The barriers use this stack's line-up, HSE06 edges for the channel, and dielectric-dependent PBE0 edges for the vibrating glass. The channel is two mirrored halves, whose backs are capped with hydrogen and face each other across a gap.", "check_against_measurements": {"summary": "Barriers for holes were compared with 18 photoemission values from three groups, mostly of simple oxides on GaN. A change of insulator within one group's values was 0.63 eV off, against 1.03 eV for predicting no change, but among the metal oxides alone it was hardly better than predicting no change. Barriers for electrons failed the same check (1.6 eV off, no better than no change), and oxynitrides, the interface's own dipole and the other properties are unchecked.", "properties": {"barrier for holes": {"bar": "missed, with an error in a change of 0.63 eV, where 0.5 was allowed and predicting no change gives 1.03", "least_change_taken_as_resolved": "0.65 eV"}}, "failed": {"barrier for electrons": "an error in a change of 1.63 eV, against a bar of 0.50 and 1.60 for predicting no change"}}, "known_limit": "Against 12 measured cases on GaN and SiC, ten of this method's conduction edges were within about 0.8 eV, as often high as low. MgO's was about 3 eV too low, and that of an oxide of Al and Ti 1.5 eV too high. So a change in the barrier for electrons between insulators was no better than predicting none.", "caveats": ["By our own rule, a cell is partly crystallised if its cations' strongest Bragg peak is over half a perfect crystal's. Glassy ones have 0.15 to 0.4 of it, and some lie between.", "The hybrid's gaps of these glasses can miss those of real films by about 2 eV either way. Silica's is 9.9 eV against a measured 8.9 (Afanas'ev and Stesmans, 2000), and MgO's barriers on GaN are 2.3 eV for holes and 0.1 for electrons, against a measured 1.2 and 2.8 (Supardan and colleagues, 2019)."], "quench_ps": 13.8, "partly_crystallised": false, "strongest_bragg_peak_of_the_cations": 0.156, "barriers_ev": {"electrons": null, "holes": null}, "r2scan_gap_at_one_k_point_ev": 0.107, "largest_force_left_ev_angstrom": 0.1, "structure_from_learned_potential": {"lattice_angstrom": [[9.567, 5.524, 0.0], [-9.567, 5.524, 0.0], [0.0, 0.0, 49.381]], "sites_fractional": [["Ga", 0.0235, 0.5145, 0.5711], ["Ga", 0.1539, 0.828, 0.5683], ["Ga", 0.0015, 0.0045, 0.5598], ["Ga", 0.1723, 0.3344, 0.5675], ["Ga", 0.3223, 0.6594, 0.5676], ["Ga", 0.3456, 0.1825, 0.5674], ["Ga", 0.5032, 0.4852, 0.5677], ["Ga", 0.6649, 0.832, 0.5668], ["Ga", 0.5003, 0.9966, 0.5702], ["Ga", 0.6761, 0.3354, 0.5665], ["Ga", 0.8596, 0.6745, 0.5704], ["Ga", 0.8393, 0.1787, 0.5684], ["N", 0.1722, 0.6769, 0.5528], ["N", 0.3306, 0.0021, 0.559], ["N", 0.1727, 0.1694, 0.5547], ["N", 0.3433, 0.5023, 0.5555], ["N", 0.4939, 0.8271, 0.5555], ["N", 0.5127, 0.3337, 0.5513], ["N", 0.676, 0.6632, 0.5593], ["N", 0.8345, 0.0064, 0.5554], ["N", 0.6657, 0.1619, 0.5548], ["N", 0.8473, 0.5028, 0.5566], ["N", 0.0006, 0.8412, 0.5517], ["N", 0.0102, 0.341, 0.5551], ["Ga", 0.1666, 0.6671, 0.5147], ["Ga", 0.3331, 0.9996, 0.5169], ["Ga", 0.1694, 0.169, 0.5143], ["Ga", 0.3351, 0.5013, 0.5156], ["Ga", 0.4977, 0.8325, 0.5158], ["Ga", 0.502, 0.3336, 0.5135], ["Ga", 0.6685, 0.6654, 0.5167], ["Ga", 0.8318, 0.0016, 0.5148], ["Ga", 0.6659, 0.1657, 0.5157], ["Ga", 0.836, 0.5003, 0.5164], ["Ga", 0.0, 0.8323, 0.5134], ["Ga", 0.0011, 0.3353, 0.5159], ["N", 0.0, 0.5, 0.5026], ["N", 0.1667, 0.8333, 0.5026], ["N", 0.0, 0.0, 0.5026], ["N", 0.1667, 0.3333, 0.5026], ["N", 0.3333, 0.6667, 0.5026], ["N", 0.3333, 0.1667, 0.5026], ["N", 0.5, 0.5, 0.5026], ["N", 0.6667, 0.8333, 0.5026], ["N", 0.5, 0.0, 0.5026], ["N", 0.6667, 0.3333, 0.5026], ["N", 0.8333, 0.6667, 0.5026], ["N", 0.8333, 0.1667, 0.5026], ["Ga", 0.0, 0.5, 0.463], ["Ga", 0.1667, 0.8333, 0.463], ["Ga", 0.0, 0.0, 0.463], ["Ga", 0.1667, 0.3333, 0.463], ["Ga", 0.3333, 0.6667, 0.463], ["Ga", 0.3333, 0.1667, 0.463], ["Ga", 0.5, 0.5, 0.463], ["Ga", 0.6667, 0.8333, 0.463], ["Ga", 0.5, 0.0, 0.463], ["Ga", 0.6667, 0.3333, 0.463], ["Ga", 0.8333, 0.6667, 0.463], ["Ga", 0.8333, 0.1667, 0.463], ["N", 0.1667, 0.6667, 0.45], ["N", 0.3333, 1.0, 0.45], ["N", 0.1667, 0.1667, 0.45], ["N", 0.3333, 0.5, 0.45], ["N", 0.5, 0.8333, 0.45], ["N", 0.5, 0.3333, 0.45], ["N", 0.6667, 0.6667, 0.45], ["N", 0.8333, 1.0, 0.45], ["N", 0.6667, 0.1667, 0.45], ["N", 0.8333, 0.5, 0.45], ["N", 0.0, 0.8333, 0.45], ["N", 1.0, 0.3333, 0.45], ["Ga", 0.1667, 0.6667, 0.4104], ["Ga", 0.3333, 1.0, 0.4104], ["Ga", 0.1667, 0.1667, 0.4104], ["Ga", 0.3333, 0.5, 0.4104], ["Ga", 0.5, 0.8333, 0.4104], ["Ga", 0.5, 0.3333, 0.4104], ["Ga", 0.6667, 0.6667, 0.4104], ["Ga", 0.8333, 1.0, 0.4104], ["Ga", 0.6667, 0.1667, 0.4104], ["Ga", 0.8333, 0.5, 0.4104], ["Ga", 0.0, 0.8333, 0.4104], ["Ga", 1.0, 0.3333, 0.4104], ["N", 0.0, 0.5, 0.3974], ["N", 0.1667, 0.8333, 0.3974], ["N", 0.0, 0.0, 0.3974], ["N", 0.1667, 0.3333, 0.3974], ["N", 0.3333, 0.6667, 0.3974], ["N", 0.3333, 0.1667, 0.3974], ["N", 0.5, 0.5, 0.3974], ["N", 0.6667, 0.8333, 0.3974], ["N", 0.5, 0.0, 0.3974], ["N", 0.6667, 0.3333, 0.3974], ["N", 0.8333, 0.6667, 0.3974], ["N", 0.8333, 0.1667, 0.3974], ["Ga", 0.0, 0.5, 0.3578], ["Ga", 0.1667, 0.8333, 0.3578], ["Ga", 0.0, 0.0, 0.3578], ["Ga", 0.1667, 0.3333, 0.3578], ["Ga", 0.3333, 0.6667, 0.3578], ["Ga", 0.3333, 0.1667, 0.3578], ["Ga", 0.5, 0.5, 0.3578], ["Ga", 0.6667, 0.8333, 0.3578], ["Ga", 0.5, 0.0, 0.3578], ["Ga", 0.6667, 0.3333, 0.3578], ["Ga", 0.8333, 0.6667, 0.3578], ["Ga", 0.8333, 0.1667, 0.3578], ["N", 0.1667, 0.6667, 0.3448], ["N", 0.3333, 1.0, 0.3448], ["N", 0.1667, 0.1667, 0.3448], ["N", 0.3333, 0.5, 0.3448], ["N", 0.5, 0.8333, 0.3448], ["N", 0.5, 0.3333, 0.3448], ["N", 0.6667, 0.6667, 0.3448], ["N", 0.8333, 1.0, 0.3448], ["N", 0.6667, 0.1667, 0.3448], ["N", 0.8333, 0.5, 0.3448], ["N", 0.0, 0.8333, 0.3448], ["N", 1.0, 0.3333, 0.3448], ["H", 0.3333, 1.0, 0.3242], ["H", 0.1667, 0.1667, 0.3242], ["H", 0.3333, 0.5, 0.3242], ["H", 0.5, 0.8333, 0.3242], ["H", 0.6667, 0.6667, 0.3242], ["H", 0.6667, 0.1667, 0.3242], ["H", 0.8333, 0.5, 0.3242], ["H", 0.0, 0.8333, 0.3242], ["H", 1.0, 0.3333, 0.3242], ["Ga", 0.0091, 0.5091, 0.0004], ["Ga", 0.1607, 0.8176, 0.0007], ["Ga", 0.9911, 0.0069, 0.9987], ["Ga", 0.1742, 0.3428, 0.9975], ["Ga", 0.3386, 0.665, 0.0014], ["Ga", 0.332, 0.1608, 0.9997], ["Ga", 0.506, 0.4968, 0.0035], ["Ga", 0.6618, 0.8289, 0.0025], ["Ga", 0.4961, 0.9884, 0.9989], ["Ga", 0.6682, 0.327, 0.0072], ["Ga", 0.8312, 0.6659, 0.9992], ["Ga", 0.8424, 0.1518, 0.9995], ["N", 0.1735, 0.6643, 0.0156], ["N", 0.3284, 0.9914, 0.0114], ["N", 0.1649, 0.1686, 0.0108], ["N", 0.3395, 0.4965, 0.0138], ["N", 0.4987, 0.831, 0.0158], ["N", 0.5012, 0.3269, 0.0148], ["N", 0.6686, 0.664, 0.0138], ["N", 0.8281, 0.9899, 0.0167], ["N", 0.6708, 0.1588, 0.01], ["N", 0.8352, 0.4993, 0.0123], ["N", 0.9994, 0.8359, 0.0095], ["N", 0.9991, 0.3329, 0.0107], ["Ga", 0.1686, 0.6669, 0.0541], ["Ga", 0.333, 0.9988, 0.0521], ["Ga", 0.166, 0.1674, 0.0516], ["Ga", 0.3332, 0.4995, 0.0531], ["Ga", 0.4997, 0.8327, 0.0538], ["Ga", 0.4984, 0.3324, 0.0542], ["Ga", 0.6672, 0.6673, 0.0533], ["Ga", 0.8328, 0.9986, 0.0544], ["Ga", 0.667, 0.1626, 0.0528], ["Ga", 0.8354, 0.5019, 0.0532], ["Ga", 0.0001, 0.8349, 0.0519], ["Ga", 0.0003, 0.3332, 0.0518], ["N", 0.0, 0.5, 0.0656], ["N", 0.1667, 0.8333, 0.0656], ["N", 0.0, 0.0, 0.0656], ["N", 0.1667, 0.3333, 0.0656], ["N", 0.3333, 0.6667, 0.0656], ["N", 0.3333, 0.1667, 0.0656], ["N", 0.5, 0.5, 0.0656], ["N", 0.6667, 0.8333, 0.0656], ["N", 0.5, 0.0, 0.0656], ["N", 0.6667, 0.3333, 0.0656], ["N", 0.8333, 0.6667, 0.0656], ["N", 0.8333, 0.1667, 0.0656], ["Ga", 0.0, 0.5, 0.1052], ["Ga", 0.1667, 0.8333, 0.1052], ["Ga", 0.0, 0.0, 0.1052], ["Ga", 0.1667, 0.3333, 0.1052], ["Ga", 0.3333, 0.6667, 0.1052], ["Ga", 0.3333, 0.1667, 0.1052], ["Ga", 0.5, 0.5, 0.1052], ["Ga", 0.6667, 0.8333, 0.1052], ["Ga", 0.5, 0.0, 0.1052], ["Ga", 0.6667, 0.3333, 0.1052], ["Ga", 0.8333, 0.6667, 0.1052], ["Ga", 0.8333, 0.1667, 0.1052], ["N", 0.1667, 0.6667, 0.1182], ["N", 0.3333, 1.0, 0.1182], ["N", 0.1667, 0.1667, 0.1182], ["N", 0.3333, 0.5, 0.1182], ["N", 0.5, 0.8333, 0.1182], ["N", 0.5, 0.3333, 0.1182], ["N", 0.6667, 0.6667, 0.1182], ["N", 0.8333, 1.0, 0.1182], ["N", 0.6667, 0.1667, 0.1182], ["N", 0.8333, 0.5, 0.1182], ["N", 0.0, 0.8333, 0.1182], ["N", 1.0, 0.3333, 0.1182], ["Ga", 0.1667, 0.6667, 0.1578], ["Ga", 0.3333, 1.0, 0.1578], ["Ga", 0.1667, 0.1667, 0.1578], ["Ga", 0.3333, 0.5, 0.1578], ["Ga", 0.5, 0.8333, 0.1578], ["Ga", 0.5, 0.3333, 0.1578], ["Ga", 0.6667, 0.6667, 0.1578], ["Ga", 0.8333, 1.0, 0.1578], ["Ga", 0.6667, 0.1667, 0.1578], ["Ga", 0.8333, 0.5, 0.1578], ["Ga", 0.0, 0.8333, 0.1578], ["Ga", 1.0, 0.3333, 0.1578], ["N", 0.0, 0.5, 0.1707], ["N", 0.1667, 0.8333, 0.1707], ["N", 0.0, 0.0, 0.1707], ["N", 0.1667, 0.3333, 0.1707], ["N", 0.3333, 0.6667, 0.1707], ["N", 0.3333, 0.1667, 0.1707], ["N", 0.5, 0.5, 0.1707], ["N", 0.6667, 0.8333, 0.1707], ["N", 0.5, 0.0, 0.1707], ["N", 0.6667, 0.3333, 0.1707], ["N", 0.8333, 0.6667, 0.1707], ["N", 0.8333, 0.1667, 0.1707], ["Ga", 0.0, 0.5, 0.2104], ["Ga", 0.1667, 0.8333, 0.2104], ["Ga", 0.0, 0.0, 0.2104], ["Ga", 0.1667, 0.3333, 0.2104], ["Ga", 0.3333, 0.6667, 0.2104], ["Ga", 0.3333, 0.1667, 0.2104], ["Ga", 0.5, 0.5, 0.2104], ["Ga", 0.6667, 0.8333, 0.2104], ["Ga", 0.5, 0.0, 0.2104], ["Ga", 0.6667, 0.3333, 0.2104], ["Ga", 0.8333, 0.6667, 0.2104], ["Ga", 0.8333, 0.1667, 0.2104], ["N", 0.1667, 0.6667, 0.2233], ["N", 0.3333, 1.0, 0.2233], ["N", 0.1667, 0.1667, 0.2233], ["N", 0.3333, 0.5, 0.2233], ["N", 0.5, 0.8333, 0.2233], ["N", 0.5, 0.3333, 0.2233], ["N", 0.6667, 0.6667, 0.2233], ["N", 0.8333, 1.0, 0.2233], ["N", 0.6667, 0.1667, 0.2233], ["N", 0.8333, 0.5, 0.2233], ["N", 0.0, 0.8333, 0.2233], ["N", 1.0, 0.3333, 0.2233], ["H", 0.3333, 1.0, 0.244], ["H", 0.1667, 0.1667, 0.244], ["H", 0.3333, 0.5, 0.244], ["H", 0.5, 0.8333, 0.244], ["H", 0.6667, 0.6667, 0.244], ["H", 0.6667, 0.1667, 0.244], ["H", 0.8333, 0.5, 0.244], ["H", 0.0, 0.8333, 0.244], ["H", 1.0, 0.3333, 0.244], ["N", 0.4537, 0.0362, 0.7389], ["B", 0.2298, 0.4438, 0.8733], ["B", 0.86, 0.8812, 0.7497], ["N", 0.8837, 0.2193, 0.768], ["N", 0.3919, 0.4504, 0.7795], ["O", 0.6876, 0.4338, 0.933], ["N", 0.4652, 0.2694, 0.793], ["B", 0.0336, 0.1007, 0.7199], ["N", 0.5845, 0.7013, 0.7726], ["B", 0.4719, 0.0404, 0.629], ["O", 0.6035, 0.3127, 0.7367], ["B", 0.3163, 0.1666, 0.7959], ["B", 0.7517, 0.4842, 0.7832], ["B", 0.4829, 0.1724, 0.7363], ["B", 0.667, 0.3299, 0.7089], ["B", 0.9146, 0.1162, 0.9399], ["B", 0.4774, 0.927, 0.7474], ["B", 0.7569, 0.7613, 0.6717], ["B", 0.6807, 0.6518, 0.7698], ["B", 0.4093, 0.7997, 0.7845], ["N", 0.78, 0.9418, 0.7596], ["O", 0.6639, 0.8665, 0.6024], ["B", 0.0398, 0.6063, 0.9445], ["B", 0.4985, 0.9476, 0.8728], ["N", 0.3497, 0.8069, 0.7321], ["N", 0.3808, 0.3205, 0.9266], ["B", 0.3349, 0.6699, 0.7435], ["B", 0.9443, 0.2915, 0.7104], ["N", 0.0133, 0.7252, 0.5966], ["B", 0.9095, 0.6854, 0.7574], ["B", 0.4967, 0.4109, 0.7843], ["O", 0.4327, 0.14, 0.6243], ["O", 0.5502, 0.4696, 0.9641], ["N", 0.6454, 0.8457, 0.9646], ["N", 0.4768, 0.8444, 0.891], ["N", 0.4201, 0.9224, 0.8482], ["N", 0.5219, 0.4787, 0.7164], ["B", 0.9728, 0.8975, 0.6493], ["N", 0.6551, 0.3221, 0.6054], ["N", 0.001, 0.4611, 0.9389], ["B", 0.7737, 0.4336, 0.9135], ["N", 0.0541, 0.9747, 0.8177], ["N", 0.8321, 0.8714, 0.655], ["O", 0.7717, 0.2586, 0.6441], ["N", 0.2076, 0.2004, 0.7932], ["O", 0.9913, 0.6264, 0.6869], ["N", 0.2429, 0.5221, 0.6421], ["N", 0.1663, 0.8335, 0.8334], ["B", 0.1005, 0.3712, 0.8263], ["O", 0.1139, 0.2487, 0.6655], ["O", 0.0706, 0.0362, 0.6456], ["N", 0.4223, 0.3209, 0.5999], ["B", 0.3312, 0.3492, 0.6165], ["O", 0.3712, 0.5341, 0.9263], ["B", 0.1743, 0.5955, 0.6308], ["B", 0.3865, 0.7123, 0.8827], ["N", 0.1112, 0.3463, 0.8553], ["O", 0.0589, 0.6479, 0.9709], ["N", 0.2112, 0.0472, 0.9252], ["N", 0.8947, 0.1101, 0.6423], ["B", 0.2017, 0.2782, 0.6875], ["B", 0.1632, 0.9397, 0.8166], ["B", 0.0107, 0.2619, 0.752], ["N", 0.383, 0.6799, 0.9642], ["N", 0.7213, 0.3706, 0.8017], ["N", 0.4982, 0.8346, 0.6873], ["B", 0.5021, 0.8212, 0.9607], ["B", 0.0494, 0.2018, 0.8584], ["N", 0.3822, 0.6221, 0.7204], ["N", 0.7785, 0.2974, 0.9102], ["B", 0.4884, 0.3511, 0.7275], ["O", 0.2083, 0.4114, 0.8096], ["B", 0.0006, 0.6474, 0.8986], ["B", 0.0359, 0.6909, 0.6627], ["N", 0.2122, 0.9634, 0.7217], ["B", 0.2065, 0.4625, 0.6147], ["B", 0.7853, 0.9689, 0.6476], ["N", 0.1951, 0.4232, 0.9622], ["N", 0.9154, 0.387, 0.7038], ["O", 0.4802, 0.9326, 0.9634], ["N", 0.5956, 0.2131, 0.6936], ["N", 0.4793, 0.0115, 0.6576], ["N", 0.6202, 0.1066, 0.8726], ["B", 0.9374, 0.234, 0.7958], ["B", 0.6653, 0.5462, 0.7029], ["O", 0.1865, 0.9473, 0.8775], ["O", 0.8604, 0.5417, 0.8984], ["N", 0.1051, 0.6628, 0.6405], ["B", 0.5389, 0.1213, 0.6749], ["B", 0.3173, 0.9268, 0.7291], ["N", 0.9864, 0.9617, 0.7334], ["N", 0.3061, 0.4232, 0.6877], ["B", 0.1937, 0.9959, 0.901], ["B", 0.3059, 0.1722, 0.9367], ["N", 0.3739, 0.206, 0.9638], ["B", 0.474, 0.9865, 0.8223], ["B", 0.2981, 0.8403, 0.8315], ["B", 0.6861, 0.525, 0.9522], ["N", 0.9519, 0.8171, 0.8565], ["N", 0.9776, 0.1995, 0.7231], ["N", 0.9786, 0.2556, 0.9313], ["B", 0.3226, 0.5505, 0.9508], ["N", 0.8432, 0.2414, 0.6039], ["B", 0.987, 0.9531, 0.8444], ["B", 0.6362, 0.8479, 0.7669], ["B", 0.7649, 0.4268, 0.829], ["O", 0.1439, 0.3317, 0.7608], ["N", 0.9057, 0.0629, 0.9679], ["N", 0.641, 0.5137, 0.7786], ["N", 0.2094, 0.3445, 0.6051], ["B", 0.4186, 0.756, 0.7072], ["N", 0.8145, 0.5658, 0.8349], ["O", 0.7963, 0.6354, 0.9622], ["O", 0.0695, 0.6974, 0.8757], ["B", 0.4366, 0.5957, 0.7756], ["B", 0.8601, 0.0754, 0.7734], ["B", 0.6011, 0.9216, 0.6174], ["B", 0.748, 0.2817, 0.6165], ["N", 0.3424, 0.6559, 0.772], ["B", 0.6412, 0.1897, 0.8466], ["B", 0.4034, 0.5104, 0.7087], ["O", 0.8012, 0.0055, 0.9276], ["B", 0.2344, 0.3489, 0.7856], ["B", 0.0755, 0.3838, 0.9464], ["N", 0.0062, 0.7886, 0.6483], ["O", 0.9679, 0.3285, 0.8157], ["N", 0.7499, 0.4763, 0.7032], ["B", 0.0701, 0.8902, 0.7318], ["N", 0.9901, 0.068, 0.8578], ["O", 0.2582, 0.3633, 0.8913], ["N", 0.5686, 0.1357, 0.8211], ["B", 0.2533, 0.1121, 0.7177], ["B", 0.581, 0.2521, 0.8033], ["N", 0.5089, 0.9732, 0.6086], ["B", 0.0955, 0.8195, 0.8609], ["N", 0.8161, 0.7396, 0.758], ["B", 0.9092, 0.3323, 0.9242], ["B", 0.7011, 0.1947, 0.8921], ["B", 0.5105, 0.2675, 0.6116], ["N", 0.2999, 0.5876, 0.8735], ["B", 0.848, 0.2023, 0.6314], ["B", 0.8903, 0.4985, 0.6971], ["O", 0.3726, 0.4013, 0.6426], ["B", 0.539, 0.9177, 0.665], ["N", 0.3793, 0.8593, 0.8061], ["N", 0.381, 0.2104, 0.7297], ["O", 0.2817, 0.031, 0.8018], ["O", 0.0324, 0.7635, 0.7436], ["B", 0.0309, 0.1351, 0.65], ["B", 0.3055, 0.4579, 0.6576], ["B", 0.8736, 0.6881, 0.8451], ["N", 0.1646, 0.1584, 0.7058], ["N", 0.9476, 0.1075, 0.7975], ["N", 0.1734, 0.5597, 0.6008], ["N", 0.5425, 0.9027, 0.7693], ["B", 0.3367, 0.4078, 0.914], ["O", 0.8803, 0.566, 0.7711], ["N", 0.642, 0.9329, 0.6457], ["B", 0.4431, 0.3414, 0.9524], ["N", 0.7034, 0.6679, 0.6894], ["B", 0.071, 0.0945, 0.8026], ["B", 0.7687, 0.9507, 0.9538], ["O", 0.7319, 0.3283, 0.8499], ["O", 0.0602, 0.695, 0.9237], ["B", 0.0426, 0.7318, 0.6243]]}, "structure_after_r2scan": {"lattice_angstrom": [[9.567, 5.524, 0.0], [-9.567, 5.524, 0.0], [0.0, 0.0, 49.381]], "sites_fractional": [["Ga", 0.0178, 0.5108, 0.5711], ["Ga", 0.1489, 0.8294, 0.5694], ["Ga", 0.9984, 0.0035, 0.5608], ["Ga", 0.1689, 0.3357, 0.5683], ["Ga", 0.318, 0.6621, 0.5679], ["Ga", 0.3421, 0.1828, 0.5681], ["Ga", 0.4982, 0.4866, 0.5695], ["Ga", 0.6604, 0.8338, 0.5684], ["Ga", 0.4952, 0.9973, 0.5703], ["Ga", 0.6725, 0.3369, 0.5673], ["Ga", 0.8565, 0.6786, 0.5713], ["Ga", 0.8338, 0.1784, 0.5695], ["N", 0.1667, 0.6775, 0.5531], ["N", 0.3264, 0.0028, 0.5585], ["N", 0.1698, 0.1702, 0.5554], ["N", 0.3391, 0.504, 0.5558], ["N", 0.4908, 0.8285, 0.5554], ["N", 0.5088, 0.3349, 0.5522], ["N", 0.6718, 0.665, 0.5598], ["N", 0.8314, 0.0065, 0.556], ["N", 0.6622, 0.1638, 0.555], ["N", 0.8444, 0.5048, 0.5572], ["N", 0.9976, 0.8413, 0.5513], ["N", 0.0059, 0.339, 0.5552], ["Ga", 0.1663, 0.6676, 0.515], ["Ga", 0.332, 0.9995, 0.5173], ["Ga", 0.169, 0.1689, 0.5149], ["Ga", 0.335, 0.5016, 0.5161], ["Ga", 0.4975, 0.8325, 0.5161], ["Ga", 0.5018, 0.3338, 0.5142], ["Ga", 0.668, 0.6656, 0.5175], ["Ga", 0.8311, 0.0015, 0.5154], ["Ga", 0.6654, 0.166, 0.516], ["Ga", 0.836, 0.5009, 0.5169], ["Ga", 0.9999, 0.8324, 0.5135], ["Ga", 0.0006, 0.3348, 0.5162], ["N", 0.0, 0.5, 0.5026], ["N", 0.1667, 0.8333, 0.5026], ["N", 0.0, 0.0, 0.5026], ["N", 0.1667, 0.3333, 0.5026], ["N", 0.3333, 0.6667, 0.5026], ["N", 0.3333, 0.1667, 0.5026], ["N", 0.5, 0.5, 0.5026], ["N", 0.6667, 0.8333, 0.5026], ["N", 0.5, 0.0, 0.5026], ["N", 0.6667, 0.3333, 0.5026], ["N", 0.8333, 0.6667, 0.5026], ["N", 0.8333, 0.1667, 0.5026], ["Ga", 0.0, 0.5, 0.463], ["Ga", 0.1667, 0.8333, 0.463], ["Ga", 0.0, 0.0, 0.463], ["Ga", 0.1667, 0.3333, 0.463], ["Ga", 0.3333, 0.6667, 0.463], ["Ga", 0.3333, 0.1667, 0.463], ["Ga", 0.5, 0.5, 0.463], ["Ga", 0.6667, 0.8333, 0.463], ["Ga", 0.5, 0.0, 0.463], ["Ga", 0.6667, 0.3333, 0.463], ["Ga", 0.8333, 0.6667, 0.463], ["Ga", 0.8333, 0.1667, 0.463], ["N", 0.1667, 0.6667, 0.45], ["N", 0.3333, 1.0, 0.45], ["N", 0.1667, 0.1667, 0.45], ["N", 0.3333, 0.5, 0.45], ["N", 0.5, 0.8333, 0.45], ["N", 0.5, 0.3333, 0.45], ["N", 0.6667, 0.6667, 0.45], ["N", 0.8333, 1.0, 0.45], ["N", 0.6667, 0.1667, 0.45], ["N", 0.8333, 0.5, 0.45], ["N", 0.0, 0.8333, 0.45], ["N", 1.0, 0.3333, 0.45], ["Ga", 0.1667, 0.6667, 0.4104], ["Ga", 0.3333, 1.0, 0.4104], ["Ga", 0.1667, 0.1667, 0.4104], ["Ga", 0.3333, 0.5, 0.4104], ["Ga", 0.5, 0.8333, 0.4104], ["Ga", 0.5, 0.3333, 0.4104], ["Ga", 0.6667, 0.6667, 0.4104], ["Ga", 0.8333, 1.0, 0.4104], ["Ga", 0.6667, 0.1667, 0.4104], ["Ga", 0.8333, 0.5, 0.4104], ["Ga", 0.0, 0.8333, 0.4104], ["Ga", 1.0, 0.3333, 0.4104], ["N", 0.0, 0.5, 0.3974], ["N", 0.1667, 0.8333, 0.3974], ["N", 0.0, 0.0, 0.3974], ["N", 0.1667, 0.3333, 0.3974], ["N", 0.3333, 0.6667, 0.3974], ["N", 0.3333, 0.1667, 0.3974], ["N", 0.5, 0.5, 0.3974], ["N", 0.6667, 0.8333, 0.3974], ["N", 0.5, 0.0, 0.3974], ["N", 0.6667, 0.3333, 0.3974], ["N", 0.8333, 0.6667, 0.3974], ["N", 0.8333, 0.1667, 0.3974], ["Ga", 0.0, 0.5, 0.3578], ["Ga", 0.1667, 0.8333, 0.3578], ["Ga", 0.0, 0.0, 0.3578], ["Ga", 0.1667, 0.3333, 0.3578], ["Ga", 0.3333, 0.6667, 0.3578], ["Ga", 0.3333, 0.1667, 0.3578], ["Ga", 0.5, 0.5, 0.3578], ["Ga", 0.6667, 0.8333, 0.3578], ["Ga", 0.5, 0.0, 0.3578], ["Ga", 0.6667, 0.3333, 0.3578], ["Ga", 0.8333, 0.6667, 0.3578], ["Ga", 0.8333, 0.1667, 0.3578], ["N", 0.1667, 0.6667, 0.3448], ["N", 0.3333, 1.0, 0.3448], ["N", 0.1667, 0.1667, 0.3448], ["N", 0.3333, 0.5, 0.3448], ["N", 0.5, 0.8333, 0.3448], ["N", 0.5, 0.3333, 0.3448], ["N", 0.6667, 0.6667, 0.3448], ["N", 0.8333, 1.0, 0.3448], ["N", 0.6667, 0.1667, 0.3448], ["N", 0.8333, 0.5, 0.3448], ["N", 0.0, 0.8333, 0.3448], ["N", 1.0, 0.3333, 0.3448], ["H", 0.3333, 1.0, 0.3242], ["H", 0.1667, 0.1667, 0.3242], ["H", 0.3333, 0.5, 0.3242], ["H", 0.5, 0.8333, 0.3242], ["H", 0.6667, 0.6667, 0.3242], ["H", 0.6667, 0.1667, 0.3242], ["H", 0.8333, 0.5, 0.3242], ["H", 0.0, 0.8333, 0.3242], ["H", 1.0, 0.3333, 0.3242], ["Ga", 0.01, 0.5099, 0.9996], ["Ga", 0.1564, 0.8151, 0.9992], ["Ga", 0.9893, 0.0083, 0.9977], ["Ga", 0.1701, 0.3445, 0.9968], ["Ga", 0.3374, 0.6674, 0.0015], ["Ga", 0.3276, 0.1619, 0.9984], ["Ga", 0.5025, 0.4965, 0.0019], ["Ga", 0.6605, 0.8296, 0.0018], ["Ga", 0.4939, 0.9892, 0.9986], ["Ga", 0.6683, 0.3288, 0.0064], ["Ga", 0.8281, 0.663, 0.9984], ["Ga", 0.8405, 0.1525, 0.9991], ["N", 0.1722, 0.665, 0.0157], ["N", 0.3252, 0.9921, 0.0107], ["N", 0.1615, 0.1695, 0.011], ["N", 0.3374, 0.4971, 0.0134], ["N", 0.4988, 0.8328, 0.0158], ["N", 0.4998, 0.3272, 0.0139], ["N", 0.6656, 0.6631, 0.0133], ["N", 0.8264, 0.9895, 0.0164], ["N", 0.6687, 0.1596, 0.0104], ["N", 0.8356, 0.4997, 0.0125], ["N", 0.9961, 0.8352, 0.0092], ["N", 0.9964, 0.3328, 0.0113], ["Ga", 0.1682, 0.667, 0.0538], ["Ga", 0.332, 0.9985, 0.0514], ["Ga", 0.165, 0.1674, 0.0512], ["Ga", 0.333, 0.4993, 0.0526], ["Ga", 0.4999, 0.8331, 0.0536], ["Ga", 0.4982, 0.3324, 0.0534], ["Ga", 0.6667, 0.6671, 0.0527], ["Ga", 0.8326, 0.9984, 0.054], ["Ga", 0.6671, 0.1628, 0.0523], ["Ga", 0.8357, 0.5019, 0.0529], ["Ga", 0.9995, 0.835, 0.0512], ["Ga", 1.0, 0.3334, 0.0516], ["N", 0.0, 0.5, 0.0656], ["N", 0.1667, 0.8333, 0.0656], ["N", 0.0, 0.0, 0.0656], ["N", 0.1667, 0.3333, 0.0656], ["N", 0.3333, 0.6667, 0.0656], ["N", 0.3333, 0.1667, 0.0656], ["N", 0.5, 0.5, 0.0656], ["N", 0.6667, 0.8333, 0.0656], ["N", 0.5, 0.0, 0.0656], ["N", 0.6667, 0.3333, 0.0656], ["N", 0.8333, 0.6667, 0.0656], ["N", 0.8333, 0.1667, 0.0656], ["Ga", 0.0, 0.5, 0.1052], ["Ga", 0.1667, 0.8333, 0.1052], ["Ga", 0.0, 0.0, 0.1052], ["Ga", 0.1667, 0.3333, 0.1052], ["Ga", 0.3333, 0.6667, 0.1052], ["Ga", 0.3333, 0.1667, 0.1052], ["Ga", 0.5, 0.5, 0.1052], ["Ga", 0.6667, 0.8333, 0.1052], ["Ga", 0.5, 0.0, 0.1052], ["Ga", 0.6667, 0.3333, 0.1052], ["Ga", 0.8333, 0.6667, 0.1052], ["Ga", 0.8333, 0.1667, 0.1052], ["N", 0.1667, 0.6667, 0.1182], ["N", 0.3333, 1.0, 0.1182], ["N", 0.1667, 0.1667, 0.1182], ["N", 0.3333, 0.5, 0.1182], ["N", 0.5, 0.8333, 0.1182], ["N", 0.5, 0.3333, 0.1182], ["N", 0.6667, 0.6667, 0.1182], ["N", 0.8333, 1.0, 0.1182], ["N", 0.6667, 0.1667, 0.1182], ["N", 0.8333, 0.5, 0.1182], ["N", 0.0, 0.8333, 0.1182], ["N", 1.0, 0.3333, 0.1182], ["Ga", 0.1667, 0.6667, 0.1578], ["Ga", 0.3333, 1.0, 0.1578], ["Ga", 0.1667, 0.1667, 0.1578], ["Ga", 0.3333, 0.5, 0.1578], ["Ga", 0.5, 0.8333, 0.1578], ["Ga", 0.5, 0.3333, 0.1578], ["Ga", 0.6667, 0.6667, 0.1578], ["Ga", 0.8333, 1.0, 0.1578], ["Ga", 0.6667, 0.1667, 0.1578], ["Ga", 0.8333, 0.5, 0.1578], ["Ga", 0.0, 0.8333, 0.1578], ["Ga", 1.0, 0.3333, 0.1578], ["N", 0.0, 0.5, 0.1707], ["N", 0.1667, 0.8333, 0.1707], ["N", 0.0, 0.0, 0.1707], ["N", 0.1667, 0.3333, 0.1707], ["N", 0.3333, 0.6667, 0.1707], ["N", 0.3333, 0.1667, 0.1707], ["N", 0.5, 0.5, 0.1707], ["N", 0.6667, 0.8333, 0.1707], ["N", 0.5, 0.0, 0.1707], ["N", 0.6667, 0.3333, 0.1707], ["N", 0.8333, 0.6667, 0.1707], ["N", 0.8333, 0.1667, 0.1707], ["Ga", 0.0, 0.5, 0.2104], ["Ga", 0.1667, 0.8333, 0.2104], ["Ga", 0.0, 0.0, 0.2104], ["Ga", 0.1667, 0.3333, 0.2104], ["Ga", 0.3333, 0.6667, 0.2104], ["Ga", 0.3333, 0.1667, 0.2104], ["Ga", 0.5, 0.5, 0.2104], ["Ga", 0.6667, 0.8333, 0.2104], ["Ga", 0.5, 0.0, 0.2104], ["Ga", 0.6667, 0.3333, 0.2104], ["Ga", 0.8333, 0.6667, 0.2104], ["Ga", 0.8333, 0.1667, 0.2104], ["N", 0.1667, 0.6667, 0.2233], ["N", 0.3333, 1.0, 0.2233], ["N", 0.1667, 0.1667, 0.2233], ["N", 0.3333, 0.5, 0.2233], ["N", 0.5, 0.8333, 0.2233], ["N", 0.5, 0.3333, 0.2233], ["N", 0.6667, 0.6667, 0.2233], ["N", 0.8333, 1.0, 0.2233], ["N", 0.6667, 0.1667, 0.2233], ["N", 0.8333, 0.5, 0.2233], ["N", 0.0, 0.8333, 0.2233], ["N", 1.0, 0.3333, 0.2233], ["H", 0.3333, 1.0, 0.244], ["H", 0.1667, 0.1667, 0.244], ["H", 0.3333, 0.5, 0.244], ["H", 0.5, 0.8333, 0.244], ["H", 0.6667, 0.6667, 0.244], ["H", 0.6667, 0.1667, 0.244], ["H", 0.8333, 0.5, 0.244], ["H", 0.0, 0.8333, 0.244], ["H", 1.0, 0.3333, 0.244], ["N", 0.4106, 0.0556, 0.7355], ["B", 0.19, 0.4615, 0.8753], ["B", 0.8114, 0.9092, 0.7554], ["N", 0.8283, 0.2466, 0.7726], ["N", 0.3363, 0.4764, 0.7821], ["O", 0.659, 0.4316, 0.9302], ["N", 0.4089, 0.2945, 0.7952], ["B", 0.9829, 0.1253, 0.7252], ["N", 0.5311, 0.7282, 0.7759], ["B", 0.4531, 0.0431, 0.6274], ["O", 0.5637, 0.3292, 0.7352], ["B", 0.2602, 0.193, 0.798], ["B", 0.6951, 0.5094, 0.7872], ["B", 0.4418, 0.1936, 0.7349], ["B", 0.6482, 0.3484, 0.7072], ["B", 0.9118, 0.1222, 0.939], ["B", 0.4275, 0.9476, 0.7468], ["B", 0.7338, 0.7835, 0.6798], ["B", 0.628, 0.6792, 0.7741], ["B", 0.3541, 0.8255, 0.7851], ["N", 0.7288, 0.9696, 0.764], ["O", 0.6519, 0.8699, 0.6036], ["B", 0.0257, 0.6123, 0.9447], ["B", 0.4512, 0.9638, 0.874], ["N", 0.3, 0.825, 0.7318], ["N", 0.3487, 0.3246, 0.9258], ["B", 0.284, 0.6901, 0.7445], ["B", 0.8591, 0.2897, 0.716], ["N", 0.0081, 0.7463, 0.5981], ["B", 0.8575, 0.7119, 0.7625], ["B", 0.4409, 0.4364, 0.7867], ["O", 0.4137, 0.1402, 0.6189], ["O", 0.5307, 0.4711, 0.9626], ["N", 0.6445, 0.8472, 0.9639], ["N", 0.43, 0.8629, 0.8931], ["N", 0.3721, 0.9376, 0.8497], ["N", 0.4818, 0.5008, 0.718], ["B", 0.9428, 0.8904, 0.6529], ["N", 0.6484, 0.3276, 0.6061], ["N", 0.981, 0.4654, 0.9395], ["B", 0.7553, 0.4371, 0.9119], ["N", 0.0028, 0.0038, 0.8217], ["N", 0.8028, 0.8672, 0.6584], ["O", 0.7639, 0.2643, 0.6447], ["N", 0.1524, 0.2286, 0.7966], ["O", 0.9618, 0.6086, 0.6876], ["N", 0.2247, 0.5265, 0.6424], ["N", 0.1202, 0.8661, 0.8359], ["B", 0.0473, 0.3967, 0.8304], ["O", 0.0903, 0.2514, 0.6656], ["O", 0.0436, 0.0282, 0.6495], ["N", 0.423, 0.3433, 0.601], ["B", 0.3248, 0.3624, 0.6184], ["O", 0.3512, 0.5431, 0.9258], ["B", 0.1534, 0.5976, 0.6317], ["B", 0.3397, 0.7303, 0.8856], ["N", 0.0641, 0.368, 0.8591], ["O", 0.056, 0.6544, 0.9715], ["N", 0.1396, 0.0641, 0.9294], ["N", 0.8717, 0.1033, 0.6431], ["B", 0.161, 0.293, 0.6903], ["B", 0.1118, 0.9689, 0.8191], ["B", 0.9544, 0.2905, 0.7567], ["N", 0.3789, 0.6868, 0.9646], ["N", 0.6627, 0.3976, 0.8062], ["N", 0.4538, 0.8379, 0.687], ["B", 0.5012, 0.8256, 0.9602], ["B", 0.9987, 0.2234, 0.8621], ["N", 0.3316, 0.6364, 0.7219], ["N", 0.7659, 0.3046, 0.9087], ["B", 0.4535, 0.3706, 0.7272], ["O", 0.1515, 0.4398, 0.8127], ["B", 0.9806, 0.6658, 0.8998], ["B", 0.0051, 0.681, 0.6641], ["N", 0.1603, 0.9853, 0.7253], ["B", 0.1918, 0.4661, 0.6155], ["B", 0.759, 0.9654, 0.6495], ["N", 0.1779, 0.4345, 0.9629], ["N", 0.8036, 0.37, 0.7092], ["O", 0.4856, 0.9411, 0.9632], ["N", 0.5509, 0.2398, 0.6894], ["N", 0.4574, 0.0238, 0.656], ["N", 0.5753, 0.12, 0.8735], ["B", 0.883, 0.2618, 0.8005], ["B", 0.6288, 0.577, 0.7072], ["O", 0.1424, 0.9829, 0.8806], ["O", 0.8469, 0.5513, 0.8993], ["N", 0.0828, 0.6628, 0.6417], ["B", 0.502, 0.1373, 0.6732], ["B", 0.2678, 0.9461, 0.7294], ["N", 0.939, 0.9899, 0.7393], ["N", 0.2695, 0.4354, 0.6893], ["B", 0.1343, 0.0219, 0.9042], ["B", 0.2625, 0.1812, 0.9375], ["N", 0.3494, 0.2102, 0.9626], ["B", 0.4212, 0.01, 0.824], ["B", 0.2474, 0.8638, 0.833], ["B", 0.6663, 0.5172, 0.951], ["N", 0.9081, 0.8434, 0.8608], ["N", 0.9183, 0.2204, 0.7273], ["N", 0.9637, 0.2622, 0.9316], ["B", 0.3084, 0.5586, 0.9507], ["N", 0.8352, 0.2446, 0.6046], ["B", 0.9377, 0.978, 0.8485], ["B", 0.5829, 0.8746, 0.7699], ["B", 0.7088, 0.4505, 0.8334], ["O", 0.0878, 0.3594, 0.7641], ["N", 0.9015, 0.0707, 0.9677], ["N", 0.5853, 0.5382, 0.7812], ["N", 0.2024, 0.3523, 0.6058], ["B", 0.3715, 0.7671, 0.7075], ["N", 0.7657, 0.5901, 0.8401], ["O", 0.7819, 0.6161, 0.9624], ["O", 0.0436, 0.7341, 0.8777], ["B", 0.3827, 0.6219, 0.7782], ["B", 0.8046, 0.1015, 0.778], ["B", 0.5829, 0.9209, 0.6187], ["B", 0.7399, 0.2858, 0.6174], ["N", 0.2887, 0.6811, 0.7731], ["B", 0.5867, 0.2106, 0.8492], ["B", 0.3625, 0.5283, 0.7111], ["O", 0.8025, 0.0061, 0.9269], ["B", 0.1812, 0.3769, 0.7892], ["B", 0.0563, 0.3903, 0.9467], ["N", 0.9743, 0.7797, 0.6502], ["O", 0.9126, 0.3538, 0.821], ["N", 0.7041, 0.5024, 0.702], ["B", 0.0206, 0.9156, 0.7369], ["N", 0.9339, 0.089, 0.8623], ["O", 0.2355, 0.3811, 0.8899], ["N", 0.5103, 0.1598, 0.8241], ["B", 0.2043, 0.1345, 0.7214], ["B", 0.5227, 0.278, 0.8066], ["N", 0.4908, 0.9697, 0.6082], ["B", 0.0524, 0.8494, 0.8633], ["N", 0.7672, 0.769, 0.764], ["B", 0.8933, 0.3376, 0.9233], ["B", 0.6728, 0.202, 0.8916], ["B", 0.503, 0.2773, 0.6112], ["N", 0.2507, 0.6047, 0.8768], ["B", 0.8341, 0.2019, 0.6322], ["B", 0.8373, 0.5121, 0.6991], ["O", 0.3564, 0.4094, 0.6448], ["B", 0.5082, 0.9253, 0.6655], ["N", 0.3249, 0.8857, 0.8069], ["N", 0.3396, 0.2331, 0.7299], ["O", 0.2249, 0.0561, 0.8029], ["O", 0.9795, 0.7869, 0.748], ["B", 0.0063, 0.1303, 0.6525], ["B", 0.2838, 0.4629, 0.6594], ["B", 0.8264, 0.7142, 0.8494], ["N", 0.1126, 0.183, 0.7111], ["N", 0.8932, 0.1352, 0.8018], ["N", 0.1556, 0.5613, 0.6014], ["N", 0.4874, 0.9281, 0.7701], ["B", 0.3117, 0.4176, 0.9127], ["O", 0.8256, 0.5899, 0.7754], ["N", 0.6161, 0.9331, 0.647], ["B", 0.4198, 0.3449, 0.9507], ["N", 0.6877, 0.7196, 0.702], ["B", 0.0176, 0.1229, 0.8067], ["B", 0.7672, 0.9541, 0.953], ["O", 0.6718, 0.3491, 0.8542], ["O", 0.0432, 0.7042, 0.9252], ["B", 0.0244, 0.7375, 0.6263]]}, "definitions": "The barrier for holes is the channel's valence edge less the insulator's, and that for electrons is the insulator's conduction edge less the channel's. By our own rule, the glass's valence edge passes over one filled level for every 20 anions, which in oxides usually puts it 0.2 to 0.7 eV under the highest, and with nitrogen can put it further. Its conduction edge passes over up to as many empty levels that are spread over fewer than ten atoms.", "notes_on_the_results": {"why_null": "Most of this design's stacks have no gap, so charge can cross their interfaces and pin the line-up. The mean barriers are left null, as are those of each stack with no gap."}, "run_times": ["r²SCAN and HSE06 on the channel's crystal (4 atoms): 11 s on 16 vCPUs (Intel Xeon).", "melt, quench and vibrations of the glass with PET-MAD, 6 runs (150 atoms): 3,141 to 7,347 s each on 4 vCPUs (AMD EPYC).", "r²SCAN relaxation of the glass in the DFT code, 6 runs (150 atoms): 185 to 853 s each on 16 vCPUs (AMD EPYC, Intel Xeon).", "levels of the glass in the DFT code, once with HSE06 and twice with dielectric-dependent PBE0, 6 runs (150 atoms): 237 to 1,122 s each on 16 vCPUs (AMD EPYC, Intel Xeon).", "melt and quench of the insulator on the channel with PET-MAD, 10 runs (333 atoms): 747 to 1,973 s each on 16 vCPUs (AMD EPYC, Intel Xeon).", "r²SCAN relaxation of the stack in the DFT code, 10 runs (423 atoms): 616 to 1,355 s each on 16 vCPUs (Intel Xeon)."]}